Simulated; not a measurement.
{"formula": "BaCaTaN3", "space_group": "Cmcm", "property": "refractive index and optical absorption", "method": {"name": "r²SCAN by independent particles, moved to HSE06's gap, without excitons, local fields, phonons or spin–orbit coupling", "program": "dft", "known_error": "In our tests on 54 crystals with direct gaps over 1.2 eV, it missed the refractive index measured below the gap by 3% on average, while Abbe numbers were about a quarter too high, and absorption near the edge was often only half the measured."}, "notes": ["The onsets share the error of HSE06's gap. In our tests on 150 semiconductors to which it gave 1 to 4 eV, HSE06 missed the measured gap by 0.3 eV on average, and was up to about 1 eV too narrow in ionic ones.", "The remaining notes are on the crystal's structure and ground state.", "The gap in r²SCAN is typically 20 to 30% too narrow, by our tests."], "structure": {"cell": {"a": 6.022, "b": 11.388, "c": 5.809}, "sites": [["Ba", "4c", 0, 0.2468, 0.25], ["Ca", "4c", 0, 0.9299, 0.25], ["Ta", "4c", 0, 0.5544, 0.25], ["N", "4c", 0, 0.7222, 0.25], ["N", "8e", 0.2766, 0, 0]], "relaxed_in": "r²SCAN", "starting_structure": "a calculated one from the Alexandria database"}, "values": {"refractive_index_at_long_wavelengths": 2.49, "electronic_permittivity": 6.22, "refractive_index_at_589_nm": 2.66, "refractive_index_at_589_nm_by_polarisation": {"along a": 2.59, "along b": 2.64, "along c": 2.74}, "birefringence_at_long_wavelengths": 0.116, "birefringence_at_589_nm": 0.144, "abbe_number": 11, "onset_of_direct_absorption_at_1_per_μm_eV": 3.04, "onset_above_band_gap_eV": 0.09, "onset_of_direct_absorption_at_10_per_μm_eV": 3.46, "direct_absorption_at_589_nm_per_μm": 0, "efficiency_of_an_ideal_solar_cell_0.5_μm_thick_by_direct_absorption_percent": 4.0}, "ground_state": {"method": "r²SCAN", "program": "dft", "energy_above_hull_meV_per_atom": 8, "magnetic_order": "none"}, "notes_on_the_results": {"notes": ["Every transition is moved up by 0.61 eV, which makes the least direct gap 3.02 eV, as in HSE06. The band gap in HSE06 is 2.95 eV, and without phonons nothing is absorbed between the two.", "The transition across r²SCAN's least direct gap, at Γ, is allowed: its Kane energy 2|p|²/m is 3.72 eV, as a mean over polarisations (6.8 along a, 0.00 along b and 4.4 along c). That is summed over the 2 transitions within about 0.03 eV of the lowest.", "Some polarisation reaches 1 per μm at 3.03 eV, and at 3.26 eV all of them do, a spread of 0.23 eV. By axis, it is first reached at 3.04 eV along a, 3.26 eV along b and 3.03 eV along c.", "Up to 10 eV, the mean ε₂, smoothed, has peaks of 7.0 at 4.7 eV and 8.0 at 7.2 eV.", "Sunlight (AM1.5G) offers 2.1 mA/cm² above the band gap of 2.95 eV, of which a film 500 nm thick on a mirror, with no reflection at its front, absorbs 1.6 by direct transitions. With only the radiative loss of a perfect absorber with that gap, a film's efficiency would be 4.0%."]}, "run_times": {"this_property": ["HSE06 single point with band energies (12 atoms, 48 k-points, bands at 7 k-points): 22 s on 16 vCPUs (AMD EPYC).", "r²SCAN single point with independent-particle optics, 2 runs (12 atoms, 96 k-points): 12 s (1 k-point for the optics, 49 empty bands) and 3.8 min (71 empty bands) on 4 vCPUs (AMD EPYC).", "Together these used 22 vCPU-minutes."]}}